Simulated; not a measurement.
{"formula": "La2NiAu3Sn4", "space_group": "P-4m2", "property": "orbital make-up of the electronic states", "method": {"name": "r²SCAN, with Löwdin's projections of the states", "program": "our DFT code", "known_error": "In our tests on 61 crystals, our DFT code and VASP agreed within 0.05 eV on a centre and 1 point on a share nine times in ten, but another choice of orbitals often changes a share by 10 to 60% of itself, and typically moves a centre by 0.1 eV, or by 0.3 for an early metal's d and 0.7 for a metal's p."}, "notes": ["Our DFT code projects the states on free atoms' orbitals, made orthogonal by Löwdin's method, and our own script averages over energy, so counts and shares are approximate.", "A shell's centre is the mean energy of the middle 80% of its filled states, over all its element's atoms, and its marks are the means around their 10% and 90% points. Its count includes its share of the bonds, so a formally empty shell has one too.", "Energies are from the Fermi level, and states are counted down to −12 eV, or −17 for La 5d, Sn 5s and Sn 5p. A shell may have gaps between its marks, so its centre is a mean and needn't be a level. Weight in a distant band can pull a mark far out, and the centre too.", "Densities of states are of both spins, and are converged to about 5%, except beside narrow peaks and in dips. Those at the Fermi level are averaged over about 0.1 eV, so beside a steep edge they take in its tail.", "The rest of the states lies in shells that aren't named, such as most elements' outer s, or in no orbital, as between the atoms. Most metals' empty p shells aren't projected on, so their neighbours' counts and shares take in part of that weight.", "The d shell of La is wide enough to take in part of the neighbours' states, so its weight in the filled states and at the Fermi level can be too high.", "The f shell of La is empty in the free atom, so its count is mixed in from other states, and its weight in the filled states and at the Fermi level depends much on the projection.", "These states are calculated without spin–orbit coupling, which would split Au 5d and Sn 5p."], "values": {"filled_shells": {"La 5d": {"electrons_per_atom": 2.1, "centre_eV": -2.32, "lower_mark_eV": -7.1, "upper_mark_eV": -0.3}, "La 4f": {"electrons_per_atom": 0.2, "centre_eV": -1.62, "lower_mark_eV": -5.2, "upper_mark_eV": -0.2}, "Ni 3d": {"electrons_per_atom": 9.0, "centre_eV": -1.39, "lower_mark_eV": -2.3, "upper_mark_eV": -0.6}, "Au 5d": {"electrons_per_atom": 9.6, "centre_eV": -5.37, "lower_mark_eV": -6.3, "upper_mark_eV": -3.9}, "Sn 5s": {"electrons_per_atom": 1.5, "centre_eV": -7.68, "lower_mark_eV": -10.0, "upper_mark_eV": -2.5}, "Sn 5p": {"electrons_per_atom": 2.9, "centre_eV": -3.26, "lower_mark_eV": -6.7, "upper_mark_eV": -0.7}}, "states_at_the_fermi_level_per_eV_per_atom": 0.49, "mean_states_per_eV_per_atom_in_ranges_from_the_fermi_level": {"−1.5 to 0 eV": 0.77, "−0.3 to 0 eV": 0.47, "0 to 0.3 eV": 0.45, "0 to 1.5 eV": 0.46}, "shares_at_the_fermi_level_percent": {"La 5d": 31, "Sn 5p": 30, "Ni 3d": 15, "Au 5d": 6, "Sn 5s": 5, "La 4f": 5, "the rest": 8}, "states_at_the_fermi_level_per_eV_per_atom_of_its_element": {"La 5d": 0.75, "La 4f": 0.12, "Ni 3d": 0.74, "Au 5d": 0.1, "Sn 5s": 0.065, "Sn 5p": 0.37}}, "structure": {"cell": {"a": 4.592, "c": 11.184}, "sites": [["La", "2g", 0, 0.5, 0.2298], ["Ni", "1a", 0, 0, 0], ["Au", "1b", 0.5, 0.5, 0], ["Au", "2g", 0, 0.5, 0.6432], ["Sn", "1c", 0.5, 0.5, 0.5], ["Sn", "1d", 0, 0, 0.5], ["Sn", "2g", 0, 0.5, 0.8807]], "relaxed_in": "r²SCAN", "starting_structure": "a calculated one from the Alexandria database"}, "ground_state": {"method": "r²SCAN", "program": "our DFT code", "energy_above_hull_meV_per_atom": 55, "magnetic_order": "none"}, "notes_on_the_results": {"notes": ["Within 1.5 eV of the Fermi level the density of states, per eV and atom and averaged over about 0.1 eV, is highest (1.64) at the upper end of that range. Within 1.5 eV of the Fermi level it is lowest (0.13) at +0.75 eV."]}, "run_times": {"this_property": ["Our DFT code, r²SCAN single point with density of states (10 atoms, 256 k-points, 1,176-point k-mesh for the density of states): 45 s on 16 vCPUs (AMD EPYC)."]}}